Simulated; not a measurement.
{"formula": "Ba2ZnGe", "space_group": "P2_1/m", "property": "relaxed structure and formation energy", "method": {"name": "r²SCAN", "program": "dft", "known_error": "On alloys and other crystals with few anions or none in our tests, it missed measured formation enthalpies by 0.05 eV per atom and volumes by 1.5% on average. Its competing phases and elements may have used any of our builds. Put on one zero, their energies agreed within 0.13 meV per atom in nine of ten, but about one magnetic run in fifty ended in another state."}, "notes": ["A learned potential took the relaxation's first steps, and DFT finished it. No distortion of lower symmetry was looked for, except any that an order of spins or orbitals brings, so the crystal may be unstable against one.", "The hull is built from a list of measured and predicted phases of these elements, in the same method. Most of those were relaxed by a learned potential and then loosely by DFT, which in a few left the potential's cell as it was.", "A label such as Ba1 counts that element's sites, in the structure's order.", "The formation energy is relative to bcc Ba, hcp Zn and diamond Ge.", "Our list of phases has no other structure of this formula, so none was compared."], "caution": "Some of these results are doubtful; see the notes after them.", "values": {"formation_energy_eV_per_atom": -0.468, "energy_above_hull_meV_per_atom": 72, "cohesive_energy_eV_per_atom": 2.82, "band_gap_eV": 0.0, "states_at_fermi_level_per_eV_per_atom": 0.21, "unenhanced_sommerfeld_coefficient_mJ_per_K2_per_mol_of_atoms": 0.51, "density_g_per_cm3": 4.92, "volume_Å3_per_atom": 34.79, "magnetic_order": "none", "dimensions_of_bonding": 3, "is_polar": false, "nearest_neighbours_Å": {"Zn–Ge": 2.73, "Ba–Ge": 3.42}, "neighbours": {"Ba1": "4 Ge (2 at 3.42, 1 at 3.55 and 1 at 3.85 Å), 3 Zn (2 at 3.44 and 1 at 3.46 Å) and 6 Ba (2 at 4.33, 2 at 4.35 and 2 at 4.40 Å)", "Ba2": "3 Ge (2 at 3.43 and 1 at 3.51 Å), 4 Zn (1 at 3.43, 2 at 3.44 and 1 at 4.10 Å) and 6 Ba (2 at 4.26, 2 at 4.33 and 2 at 4.39 Å)", "Zn": "2 Ge at 2.73 Å (113° apart) and 7 Ba (6 at 3.43 to 3.46 and 1 at 4.10 Å)", "Ge": "2 Zn at 2.73 Å (113° apart) and 7 Ba at 3.42 to 3.85 Å"}, "lowest_mixture_of_other_formulas": [{"formula": "Ba2Ge", "space_group": "Pnma", "share_of_atoms": 0.625, "formation_energy_eV_per_atom": -0.64, "structure_is_from": "the Materials Project"}, {"formula": "BaZn5", "space_group": "Cmcm", "share_of_atoms": 0.25, "formation_energy_eV_per_atom": -0.26, "structure_is_from": "the Materials Project"}, {"formula": "BaZnGe", "space_group": "P6_3/mmc", "share_of_atoms": 0.125, "formation_energy_eV_per_atom": -0.596, "structure_is_from": "the Materials Project"}], "energy_above_that_mixture_meV_per_atom": 72}, "structure": {"cell": {"a": 6.984, "b": 4.553, "c": 9.301, "beta": 109.77}, "sites": [["Ba", "2e", 0.2131, 0.25, 0.4241], ["Ba", "2e", 0.2262, 0.25, 0.9338], ["Zn", "2e", 0.6021, 0.25, 0.7732], ["Ge", "2e", 0.6272, 0.25, 0.2847]], "relaxed_in": "r²SCAN", "before_relaxation": {"source": "a calculated one from the Alexandria database", "space_group": "P2_1/m", "cell": {"a": 6.968, "b": 4.646, "c": 9.278, "beta": 109.94}, "sites": [["Ba", "2e", 0.2113, 0.25, 0.4235], ["Ba", "2e", 0.2245, 0.25, 0.9322], ["Zn", "2e", 0.6072, 0.25, 0.7736], ["Ge", "2e", 0.6305, 0.25, 0.2853]]}}, "notes_on_the_results": {"notes": ["The states at the Fermi level are averaged over about 0.1 eV. Its bands overlap so little that this average may be what gives it most of them, so they and the Sommerfeld coefficient are only rough.", "No moments survive from a start with parallel spins.", "It has no gap, as the valence and conduction bands overlap, by at least 0.13 eV."]}, "run_times": {"relaxation_and_ground_state": ["The learned potential PET-MAD, first guess at the structure, which DFT may not use (8 atoms): 10 s on 4 vCPUs (AMD EPYC).", "r²SCAN single point, 3 runs (8 atoms): from 12 s (120 k-points, light settings) to 39 s (36 k-points, spin-polarised) on 4 vCPUs (AMD EPYC), summing to 74 s.", "r²SCAN single point (8 atoms, 324 k-points): 9 s on 16 vCPUs (AMD EPYC).", "r²SCAN relaxation (8 atoms, 140 k-points, 5 steps): 13 s on 16 vCPUs (AMD EPYC).", "r²SCAN single point with band energies (8 atoms, 168 k-points, bands at 252 k-points): 12 s on 16 vCPUs (AMD EPYC).", "r²SCAN single point with band energies, 2 runs (8 atoms, 168 k-points, bands at 25 k-points): 21 s each on 4 vCPUs (AMD EPYC).", "Together these used 17 vCPU-minutes."]}}